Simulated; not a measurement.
{"formula": "BaAu3Ge", "space_group": "P4/nmm", "property": "orbital make-up of the electronic states", "method": {"name": "r²SCAN, with Löwdin's projections of the states", "program": "our DFT code", "known_error": "In our tests on 61 crystals, our DFT code and VASP agreed within 0.05 eV on a centre and 1 point on a share nine times in ten, but another choice of orbitals often changes a share by 10 to 60% of itself, and typically moves a centre by 0.1 eV, or by 0.3 for an early metal's d and 0.7 for a metal's p."}, "notes": ["Our DFT code projects the states on free atoms' orbitals, made orthogonal by Löwdin's method, and our own script averages over energy, so counts and shares are approximate.", "A shell's centre is the mean energy of the middle 80% of its filled states, over all its element's atoms, and its marks are the means around their 10% and 90% points. Its count includes its share of the bonds, so a formally empty shell has one too.", "Energies are from the Fermi level, and states are counted down to −12 eV, or −17 for Ba 5p, Ge 4s and Ge 4p. A shell may have gaps between its marks, so its centre is a mean and needn't be a level. Weight in a distant band can pull a mark far out, and the centre too.", "Densities of states are of both spins, and are converged to about 5%, except beside narrow peaks and in dips. Those at the Fermi level are averaged over about 0.1 eV, so beside a steep edge they take in its tail.", "The empty d shell of Ba is projected on for the shares, and not for the counts.", "The d shell of Ba is wide enough to take in part of the neighbours' states, so its weight at the Fermi level can be too high.", "These states are calculated without spin–orbit coupling, which would split Au 5d and Ba 5p."], "caution": "Some of these results are doubtful; see the notes after them.", "values": {"filled_shells": {"Ba 5p": {"electrons_per_atom": 6.0, "centre_eV": -13.94, "lower_mark_eV": -14.1, "upper_mark_eV": -13.4}, "Au 5d": {"electrons_per_atom": 9.7, "centre_eV": -4.75, "lower_mark_eV": -6.1, "upper_mark_eV": -3.4}, "Ge 4s": {"electrons_per_atom": 1.6, "centre_eV": -9.11, "lower_mark_eV": -10.8, "upper_mark_eV": -2.7}, "Ge 4p": {"electrons_per_atom": 3.4, "centre_eV": -3.67, "lower_mark_eV": -6.7, "upper_mark_eV": -1.0}}, "states_at_the_fermi_level_per_eV_per_atom": 0.49, "mean_states_per_eV_per_atom_in_ranges_from_the_fermi_level": {"−1.5 to 0 eV": 0.27, "−0.3 to 0 eV": 0.32, "0 to 0.3 eV": 0.51, "0 to 1.5 eV": 0.42}, "shares_at_the_fermi_level_percent": {"Ba 5d": 31, "Ge 4p": 16, "Au 5d": 8, "Ge 4s": 4, "the rest": 41}, "states_at_the_fermi_level_per_eV_per_atom_of_its_element": {"Ba 5d": 0.77, "Au 5d": 0.065, "Ge 4s": 0.093, "Ge 4p": 0.39}}, "structure": {"origin_choice": 2, "cell": {"a": 6.538, "c": 5.498}, "sites": [["Ba", "2a", 0.75, 0.25, 0], ["Au", "2c", 0.25, 0.25, 0.1764], ["Au", "4e", 0, 0, 0.5], ["Ge", "2c", 0.25, 0.25, 0.7145]], "relaxed_in": "r²SCAN", "starting_structure": "a calculated one from the Materials Cloud three-dimensional crystals database, as copied in the data set Massive Atomic Diversity"}, "ground_state": {"method": "r²SCAN", "program": "our DFT code", "energy_above_hull_meV_per_atom": 0, "magnetic_order": "none"}, "notes_on_the_results": {"notes": ["Within 1.5 eV of the Fermi level the density of states, per eV and atom and averaged over about 0.1 eV, is highest (0.53) at +0.05 eV. Within 1.5 eV of the Fermi level it is lowest (0.13) at −0.65 eV.", "The rest of the states lies in shells that aren't named, such as most elements' outer s, or in no orbital, as between the atoms. At the Fermi level it is so large that the named shells are a poor description. Most metals' empty p shells aren't projected on, so their neighbours' counts and shares take in part of that weight."]}, "run_times": {"this_property": ["Our DFT code, r²SCAN single point with density of states, 2 runs (10 atoms, 252 k-points, 1,200-point k-mesh for the density of states): 19 to 24 s each on 16 vCPUs (AMD EPYC).", "Of these, the runs added for the analysis of the shells (methods run: r²SCAN) used 5.1 vCPU-minutes.", "Of these, the runs added for the analysis of the Fermi level (methods run: r²SCAN) used 6.4 vCPU-minutes.", "A calculation may also rest on runs that weren't added for it."]}}